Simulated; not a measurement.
{"formula": "In2SnBr2Cl2", "space_group": "C2/m", "property": "spin–orbit splittings at the band edges", "method": {"name": "r²SCAN with spin–orbit coupling", "program": "dft", "known_error": "In our tests on 11 semiconductors with no atom heavier than tellurium, r²SCAN's split-off energies were typically 5% under the measured ones (in Carrier and Wei, arXiv:cond-mat/0403409), while its gaps are usually too narrow, and its spin splittings have had only one test against measurement (Sakano et al., arXiv:1205.3005)."}, "notes": ["The bands, and so the gap, were made self-consistent with spin–orbit coupling, with no atom moved.", "The crystal has an inversion, which with time reversal keeps every level twofold, so no band's spins are split.", "Coordinates of k are in the reciprocal axes of the conventional cell.", "The remaining notes are on the crystal's structure and ground state.", "The gap of a halide in r²SCAN+rVV10 is typically 25 to 35% too narrow, by our tests."], "structure": {"cell": {"a": 15.827, "b": 4.252, "c": 7.237, "beta": 114.39}, "sites": [["In", "4i", 0.142, 0, 0.6145], ["Sn", "2a", 0, 0, 0], ["Br", "4i", 0.2041, 0, 0.2202], ["Cl", "4i", 0.4923, 0, 0.2514]], "relaxed_in": "r²SCAN+rVV10", "starting_structure": "a calculated one from the Alexandria database"}, "values": {"r²SCAN_gap_without_the_coupling_eV": 1.73, "r²SCAN_gap_with_the_coupling_eV": 1.7, "valence_top_at": "near k = (0.99, 0.42, 0)", "conduction_bottom_at": "near k = (0.1, 0, −0.2)", "valence_spin_splitting_meV": 0, "valence_spin_splitting_coefficient_α_eV_Å": 0, "conduction_spin_splitting_meV": 0, "conduction_spin_splitting_coefficient_α_eV_Å": 0}, "ground_state": {"method": "r²SCAN+rVV10", "program": "dft", "energy_above_hull_meV_per_atom": 76, "magnetic_order": "none"}, "notes_on_the_results": {"notes": ["Without the coupling, neither edge is a threefold level that lies clear of the other bands, so no split-off energy is given."]}, "run_times": {"this_property": ["r²SCAN single point, 2 runs (7 atoms): 5 s (48 k-points) and 21 s (200 k-points) on 4 vCPUs (Intel Xeon).", "r²SCAN single point with band energies, 2 runs (7 atoms, 48 k-points): 7 s (bands at 39 k-points) and 24 s (bands at 92 k-points) on 4 vCPUs (Intel Xeon).", "r²SCAN+SOC single point with band energies (7 atoms, 48 k-points, with a search for the band edges over many further k-points): 18 s on 16 vCPUs (Intel Xeon).", "Together these used 8.6 vCPU-minutes."]}}